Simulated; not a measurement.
{"formula": "NaLi2Np3S6", "space_group": "C2/m", "property": "magnetic ordering temperature, exchange couplings and magnons", "method": {"name": "r²SCAN linear response, with a classical Monte Carlo", "program": "The DFT code and UppASD 6.0.2", "known_error": "Our tests had too few crystals with such spins to give its error."}, "notes": ["These values belong to the calculated collinear order, which may well not be the real one, and another order would have others.", "The spins are turned slightly, with all the electrons free to relax, and the energy is mapped on E = −Σ J e·e over pairs of unit vectors, so a positive J favours parallel spins.", "The response is on a k-mesh of 54 points, with 252 empty bands and a smearing of 0.05 eV.", "The Curie–Weiss temperature is much rougher than an ordering temperature, and can have the wrong sign where couplings compete.", "With the same couplings, quantum spins S would have mean-field and Curie–Weiss temperatures (S + 1)/S times as large as these classical ones.", "An element's sites are numbered as they come in the structure.", "The remaining notes are on the crystal's structure and ground state.", "A partly filled 5f shell has several states in r²SCAN, and a calculation can end in one that is up to 0.1 eV per atom above the lowest, with another gap and another ranking of the magnetic orders.", "The ground state's moments on neptunium are the spins alone, without the orbital moments that spin–orbit coupling brings. The real moments on neptunium, and their order, may be quite different, or they may vanish.", "r²SCAN puts the filled 5f levels of neptunium too high and the empty ones too low, so the real gap may be much wider than r²SCAN's.", "The ground state's two gaps alone don't show whether spin–orbit coupling has inverted the bands.", "With spin–orbit coupling a gap in r²SCAN is usually too narrow, unless the bands are inverted, so it needn't be nearer the real one than the gap without.", "r²SCAN can choose the wrong magnetic order, or give one to a crystal that really has none."], "caution": "Some of these results are doubtful; see the notes after them.", "structure": {"cell": {"a": 17.253, "b": 4.057, "c": 7.872, "beta": 100.61}, "sites": [["Na", "2a", 0, 0, 0], ["Li", "4i", 0.3319, 0, 0.6623], ["Np", "2c", 0, 0, 0.5], ["Np", "4i", 0.3329, 0, 0.1681], ["S", "4i", 0.1666, 0, 0.5826], ["S", "4i", 0.169, 0, 0.0824], ["S", "4i", 0.4993, 0, 0.2564]], "relaxed_in": "r²SCAN", "starting_structure": "a calculated one from the Alexandria database"}, "values": {"curie_temperature_K": null}, "ground_state": {"method": "r²SCAN", "program": "dft", "energy_above_hull_meV_per_atom": 25, "magnetic_order": "ferromagnetic", "kind_of_order_is_decided_in_this_method": false}, "notes_on_the_results": {"notes": ["Because of the f moments of Np, none of the figures below is given as a value.", "In this calculation it is an insulator, with a gap of 0.28 eV. That is judged on a k-mesh, between whose points so narrow a gap may close. Its spins are Np1 4.00 and Np2 4.00 μB, with what they induce around them. Spin–orbit coupling is left out, and the functional describes the f moments of Np badly, so what follows may be far from the truth.", "The chief couplings in meV, each with the first atom's number of such neighbours: Np1–Np1 +2.25 (2 at 4.06 Å); Np1–Np2 +4.21 (4 at 4.06 Å), −0.37 (4 at 7.03 Å), −0.12 (2 at 7.03 Å); Np2–Np2 +3.51 (2 at 4.06 Å), +2.15 (2 at 4.06 Å), −0.41 (1 at 7.03 Å), −0.24 (2 at 7.03 Å), −0.34 (2 at 8.12 Å), −0.17 (2 at 8.12 Å), +0.04 (8 at 8.86 Å).", "All of one atom's couplings add up to: Np1 +19.1, Np2 +17.2 meV. The model fades them out between 7 and 14 Å, and each sum is of the faded ones, though the chief couplings are given whole.", "In the model this order is stable against every small turn, so no spiral, canting or other order lies lower.", "In a classical Monte Carlo (UppASD) it orders at 32 K, against 69 K in mean field. In one direction its order has next to no stiffness, since its layers or chains are hardly coupled or since couplings cancel, and a lone layer or chain of such spins never quite orders. So the Monte Carlo's figure is only an estimate: the temperature at which the order spreads across the finite sample that was simulated, or across one of its layers. Whether and where the real crystal orders would depend on its anisotropy and on quantum fluctuations, which are left out. The Curie–Weiss temperature is +69 K for these classical spins.", "Magnons, by UppASD's linear spin-wave theory without anisotropy: their band is 15 meV wide, and the stiffness D of ħω = Dq² is 9.5 meV Å², the geometric mean of three principal values that run from 1.6 to 30. That is an exchange stiffness A of 0.17 pJ/m.", "In our tests this response put near neighbours' couplings up to about 4 meV too far in favour of the order that it started from. With couplings as weak as these, that can decide whether the order is stable, and raise its temperature and its magnons' energies and speeds.", "The remaining notes are on the crystal's structure and ground state.", "The magnetic order is undecided, since an order that lay near or below parallel spins in rougher runs has no final run on this structure.", "Relaxing the crystal in its magnetic order failed or led to another order, so its structure is not its own minimum.", "A distortion to a lower symmetry shifts atoms by up to 0.02 Å, which is averaged out in the structure that is given."]}, "run_times": {"this_property": ["r²SCAN single point (24 atoms, 40 k-points, spin-polarised, light settings): 99 s on 16 vCPUs (Intel Xeon).", "r²SCAN single point with exchange couplings (24 atoms, 54 k-points, spin-polarised): 17 min on 32 vCPUs (Intel Xeon).", "UppASD, classical Heisenberg Monte Carlo temperature scan with the model's ground state and spin waves (6 spins and 360 couplings per cell, supercells of some thousands of spins): 23 s on 16 vCPUs (Intel Xeon).", "Together these used 9.5 vCPU-hours."]}}